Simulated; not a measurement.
{"material": "amorphous Zr₁O₁.₄₅N₀.₃₆ on monolayer MoTe₂", "family": "amorphous insulators on monolayer channels", "design": {"channel": "MoTe2", "host": "Zr", "guest": null, "share": 0.5, "nitrogen": 0.2}, "what": "one periodic stack of amorphous Zr₁O₁.₄₅N₀.₃₆ and monolayer MoTe₂, with two interfaces", "formula": "Mo12Zr49H8N18O75Te24", "method": "A stack is periodic, with one perfect trigonal prismatic sheet of 12 formula units between the two faces of a film of the insulator. The film was melted and quenched alone by the learned potential PET-MAD, with every mass set to 25 u, and four hydrogens on each face, which extra anions balance (two H₂O in an oxide). Restraints kept it within 21 Å, the anions apart, and each hydrogen on an anion near its face. That potential, with D3's dispersion, laid the sheet on the film and set the stack's height. Then r²SCAN+rVV10 relaxed its atoms for up to about eight steps at Γ, and r²SCAN at one other k-point lined up the sheet and the film's middle by the potentials at their atoms. The insulator's edges are medians over 6 cells of the glass alone, which PET-MAD quenched and r²SCAN relaxed. They are from PBE0 with 1/ε∞ of exact exchange, in one snapshot of PET-MAD's zero-point and 300 K vibrations. The sheet is cut from the 2H crystal, as r²SCAN+rVV10 relaxes that. Its edges are the free sheet's in HSE06, each moved as spin–orbit coupling moves r²SCAN's. The code is our DFT code, but for the crystal, the spin–orbit shifts and the glass's ε∞, which are VASP's.", "check_against_measurements": {"summary": "This method failed its check, against 20 barriers for holes by photoemission on MoS₂ and WS₂ of one or more layers. A change of insulator was 1.31 eV off (root mean square), where 0.5 was allowed and predicting no change gives 1.28. The values were 1.0 eV off, and the worst, one each of TiO₂ and ZnO, 2.5 eV. Three changes of channel on silica were 0.95 eV off, against 0.57. Six conduction edges by internal photoemission were from 0.4 eV too low to 1.4 eV too high. These figures are from before hydrogen was tethered to the anions in the melt. The channel's gap, which the barrier for electrons subtracts, is unchecked, as are the density, the permittivity and the bonds.", "properties": {}}, "caveats": ["The barriers rest on the dipoles of the film's faces, which the potential and the assumed amount of hydrogen set, and the standard errors leave that out. The potential feels no long-range field, and nothing keeps a film unpolarised. So a stack's barriers are for the film's middle, between faces whose own can differ by 2 eV. An insulator that is grown on a sheet may meet it quite differently, and its screening of the sheet's gap isn't included.", "A stack has a gap if r²SCAN gives it over 0.3 eV at its one k-point. The others are averaged in, and the mean is unsound if they are the majority.", "By our own rule, a cell is partly crystallised if its cations' strongest Bragg peak is over half a perfect crystal's. Glassy ones have 0.15 to 0.4 of it, and some lie between.", "The hybrid's gaps of these glasses can miss those of real films by about 2 eV either way. Silica's is 9.9 eV against a measured 8.9 (Afanas'ev and Stesmans, 2000).", "The quick quench leaves defects in some films, such as molecules of water, or silicon with under four anions."], "this_stack": {"electron_barrier_ev": 1.415, "hole_barrier_ev": 1.35, "r2scan_gap_at_one_k_point_ev": 1.525}, "mean_of_all_stacks": {"electron_barrier_ev": 1.17, "hole_barrier_ev": 1.595, "percent_with_a_gap": 100.0}, "partly_crystallised": false, "strongest_bragg_peak_of_the_cations": 0.221, "closest_pair_across_without_hydrogen": {"atoms": "Te–O", "angstrom": 2.95}, "hydrogens_on_no_anion": 0, "oxygens_with_two_or_more_hydrogens": 0, "quench_ps": 14.4, "structure_from_learned_potential": {"lattice_angstrom": [[12.271, 0.0, 0.0], [-6.135, 10.627, 0.0], [0.0, 0.0, 24.268]], "sites_fractional": [["Mo", 0.1201, 0.6633, 0.077], ["Te", 0.787, 0.3292, 0.0025], ["Te", 0.785, 0.3297, 0.151], ["Mo", 0.2866, 0.9965, 0.0768], ["Te", 0.9539, 0.6633, 0.0028], ["Te", 0.9527, 0.662, 0.151], ["Mo", 0.1192, 0.163, 0.0774], ["Te", 0.7852, 0.8274, 0.0041], ["Te", 0.7865, 0.8287, 0.1518], ["Mo", 0.2862, 0.4964, 0.0784], ["Te", 0.9486, 0.1626, 0.0057], ["Te", 0.9518, 0.1624, 0.1513], ["Mo", 0.4509, 0.8281, 0.0785], ["Te", 0.1202, 0.4955, 0.0034], ["Te", 0.1193, 0.4974, 0.1517], ["Mo", 0.4532, 0.3298, 0.0768], ["Te", 0.1188, 0.9959, 0.0031], ["Te", 0.12, 0.9962, 0.1509], ["Mo", 0.6193, 0.6617, 0.0783], ["Te", 0.2864, 0.3307, 0.0035], ["Te", 0.2858, 0.3285, 0.151], ["Mo", 0.783, 0.9937, 0.0781], ["Te", 0.4524, 0.6618, 0.0047], ["Te", 0.453, 0.6623, 0.1528], ["Mo", 0.619, 0.1632, 0.0769], ["Te", 0.2865, 0.8291, 0.0027], ["Te", 0.285, 0.8301, 0.1514], ["Mo", 0.7872, 0.4961, 0.0764], ["Te", 0.4526, 0.1634, 0.0025], ["Te", 0.4528, 0.1632, 0.1508], ["Mo", 0.953, 0.8288, 0.0775], ["Te", 0.6203, 0.4968, 0.0029], ["Te", 0.6215, 0.495, 0.1505], ["Mo", 0.9526, 0.3313, 0.0782], ["Te", 0.6156, 0.9929, 0.0044], ["Te", 0.6182, 0.9967, 0.1518], ["O", 0.1703, 0.8629, 0.6958], ["Zr", 0.9791, 0.0369, 0.5348], ["O", 0.1372, 0.462, 0.6438], ["N", 0.2593, 0.4452, 0.3409], ["Zr", 0.7541, 0.1313, 0.5174], ["O", 0.485, 0.4753, 0.2627], ["O", 0.9702, 0.8048, 0.376], ["O", 0.2778, 0.3307, 0.6736], ["Zr", 0.2446, 0.5622, 0.73], ["O", 0.8787, 0.8147, 0.8534], ["N", 0.929, 0.2915, 0.3625], ["O", 0.7551, 0.2753, 0.7389], ["N", 0.7719, 0.6051, 0.4242], ["Zr", 0.4419, 0.3999, 0.5527], ["O", 0.5432, 0.2122, 0.7978], ["O", 0.6347, 0.0659, 0.5862], ["Zr", 0.282, 0.8409, 0.3817], ["Zr", 0.9992, 0.4541, 0.5973], ["O", 0.6977, 0.4852, 0.8341], ["Zr", 0.1191, 0.2865, 0.6392], ["O", 0.8531, 0.4177, 0.645], ["Zr", 0.1836, 0.6702, 0.4907], ["O", 0.3414, 0.1778, 0.4494], ["O", 0.8325, 0.5132, 0.3341], ["Zr", 0.0383, 0.6704, 0.6943], ["Zr", 0.7763, 0.2999, 0.3971], ["O", 0.9463, 0.2422, 0.6836], ["N", 0.408, 0.5647, 0.772], ["O", 0.5938, 0.9131, 0.5024], ["O", 0.2107, 0.1597, 0.3517], ["N", 0.7294, 0.8512, 0.6993], ["O", 0.4628, 0.8424, 0.6267], ["Zr", 0.7538, 0.2231, 0.642], ["O", 0.1752, 0.8371, 0.8444], ["O", 0.9685, 0.7298, 0.7612], ["Zr", 0.6635, 0.4951, 0.3609], ["O", 0.715, 0.0522, 0.8109], ["O", 0.3661, 0.9885, 0.609], ["Zr", 0.7891, 0.5027, 0.4868], ["Zr", 0.701, 0.4717, 0.6302], ["O", 0.9931, 0.6615, 0.4901], ["O", 0.4659, 0.7093, 0.3791], ["O", 0.4837, 0.8619, 0.7468], ["Zr", 0.3672, 0.575, 0.8509], ["Zr", 0.451, 0.1791, 0.6362], ["O", 0.8109, 0.5774, 0.5643], ["Zr", 0.097, 0.9668, 0.6631], ["O", 0.7765, 0.9893, 0.9042], ["Zr", 0.1737, 0.3802, 0.5039], ["O", 0.4159, 0.616, 0.6775], ["Zr", 0.1191, 0.9946, 0.3898], ["N", 0.5334, 0.4832, 0.6231], ["Zr", 0.8942, 0.1191, 0.3986], ["Zr", 0.1744, 0.2531, 0.8087], ["N", 0.971, 0.1499, 0.7838], ["O", 0.5309, 0.5808, 0.8826], ["N", 0.5291, 0.3279, 0.7047], ["O", 0.5256, 0.09, 0.6885], ["O", 0.2539, 0.6447, 0.8052], ["N", 0.8753, 0.2623, 0.5747], ["Zr", 0.8289, 0.7428, 0.7112], ["N", 0.6843, 0.677, 0.3237], ["O", 0.975, 0.9318, 0.7341], ["O", 0.6109, 0.7551, 0.5987], ["O", 0.4636, 0.937, 0.3637], ["Zr", 0.3611, 0.1571, 0.7645], ["O", 0.0241, 0.0891, 0.6533], ["Zr", 0.4505, 0.5911, 0.4457], ["N", 0.609, 0.3092, 0.3886], ["O", 0.2395, 0.4004, 0.8628], ["Zr", 0.4419, 0.4447, 0.7074], ["O", 0.4987, 0.9888, 0.8481], ["O", 0.2094, 0.9143, 0.4348], ["O", 0.0485, 0.6439, 0.6079], ["O", 0.0992, 0.0313, 0.4748], ["O", 0.7149, 0.1127, 0.4237], ["O", 0.0832, 0.4844, 0.5212], ["Zr", 0.3286, 0.8314, 0.8243], ["N", 0.188, 0.0795, 0.8032], ["O", 0.9534, 0.9956, 0.3764], ["Zr", 0.6077, 0.9142, 0.8699], ["N", 0.07, 0.1681, 0.8871], ["O", 0.9107, 0.3123, 0.8386], ["O", 0.3273, 0.7018, 0.5499], ["O", 0.6521, 0.76, 0.4438], ["O", 0.266, 0.5505, 0.4568], ["Zr", 0.5251, 0.2384, 0.4629], ["Zr", 0.4232, 0.903, 0.5452], ["O", 0.3584, 0.815, 0.457], ["O", 0.7182, 0.2819, 0.4854], ["Zr", 0.8877, 0.1455, 0.8564], ["O", 0.6482, 0.6267, 0.7593], ["O", 0.289, 0.1066, 0.6857], ["O", 0.6357, 0.794, 0.8216], ["O", 0.8984, 0.4641, 0.4329], ["Zr", 0.255, 0.0282, 0.5101], ["O", 0.6301, 0.2841, 0.608], ["N", 0.7824, 0.5478, 0.7042], ["Zr", 0.1115, 0.4348, 0.3834], ["O", 0.2361, 0.7078, 0.6928], ["Zr", 0.5594, 0.7453, 0.7431], ["O", 0.5199, 0.6124, 0.5233], ["O", 0.1101, 0.9662, 0.5762], ["O", 0.5859, 0.404, 0.5046], ["Zr", 0.6564, 0.9266, 0.6327], ["Zr", 0.4474, 0.5699, 0.3221], ["O", 0.1222, 0.7246, 0.3247], ["O", 0.035, 0.5201, 0.7369], ["N", 0.8798, 0.0773, 0.4813], ["O", 0.4231, 0.7636, 0.8789], ["O", 0.7277, 0.0645, 0.6911], ["O", 0.8726, 0.8299, 0.5276], ["N", 0.9481, 0.7802, 0.6458], ["O", 0.1442, 0.3782, 0.7548], ["N", 0.1112, 0.2911, 0.4292], ["Zr", 0.9566, 0.3369, 0.7579], ["Zr", 0.2848, 0.3144, 0.3947], ["Zr", 0.6799, 0.3891, 0.7553], ["Zr", 0.0633, 0.8909, 0.808], ["O", 0.3433, 0.3952, 0.477], ["O", 0.2427, 0.9642, 0.3317], ["Zr", 0.3579, 0.8976, 0.684], ["O", 0.7305, 0.9373, 0.3705], ["N", 0.4805, 0.4836, 0.3861], ["O", 0.3646, 0.9743, 0.7644], ["O", 0.3666, 0.2078, 0.5658], ["O", 0.4451, 0.0592, 0.5018], ["Zr", 0.6972, 0.8072, 0.5247], ["O", 0.3009, 0.4487, 0.5743], ["Zr", 0.7944, 0.8027, 0.3839], ["Zr", 0.4197, 0.6356, 0.5949], ["O", 0.1389, 0.6371, 0.4074], ["O", 0.2129, 0.8381, 0.5339], ["Zr", 0.573, 0.9003, 0.4111], ["Zr", 0.5833, 0.08, 0.7692], ["O", 0.3567, 0.3198, 0.777], ["Zr", 0.6797, 0.652, 0.8398], ["Zr", 0.9968, 0.7581, 0.5626], ["O", 0.7965, 0.9754, 0.5766], ["Zr", 0.9632, 0.6351, 0.3851], ["O", 0.1019, 0.2243, 0.5587], ["Zr", 0.8896, 0.0491, 0.7146], ["H", 0.4171, 0.4013, 0.2458], ["H", 0.7161, 0.6964, 0.2839], ["H", 0.3068, 0.0473, 0.3203], ["H", 0.1153, 0.7766, 0.2967], ["H", 0.1208, 0.2336, 0.9162], ["H", 0.0682, 0.0877, 0.8987], ["H", 0.8664, 0.8761, 0.8738], ["H", 0.6634, 0.4267, 0.8644]]}, "structure_after_r2scan": {"lattice_angstrom": [[12.271, 0.0, 0.0], [-6.135, 10.627, 0.0], [0.0, 0.0, 24.268]], "sites_fractional": [["Mo", 0.1197, 0.6325, 0.0987], ["Te", 0.7859, 0.2949, 0.0235], ["Te", 0.7855, 0.2991, 0.1728], ["Mo", 0.2856, 0.9646, 0.099], ["Te", 0.9552, 0.6328, 0.0229], ["Te", 0.9517, 0.6311, 0.1721], ["Mo", 0.118, 0.131, 0.0994], ["Te", 0.7842, 0.7981, 0.0238], ["Te", 0.7867, 0.798, 0.1719], ["Mo", 0.2846, 0.4633, 0.1002], ["Te", 0.9503, 0.13, 0.0257], ["Te", 0.9504, 0.1302, 0.1737], ["Mo", 0.4499, 0.7971, 0.1004], ["Te", 0.1192, 0.4639, 0.0254], ["Te", 0.1174, 0.4648, 0.1737], ["Mo", 0.4522, 0.2979, 0.0982], ["Te", 0.1195, 0.9661, 0.0245], ["Te", 0.1173, 0.963, 0.1729], ["Mo", 0.6193, 0.6312, 0.0983], ["Te", 0.2842, 0.2981, 0.0251], ["Te", 0.2855, 0.2963, 0.1735], ["Mo", 0.7834, 0.9637, 0.0988], ["Te", 0.4497, 0.6305, 0.0258], ["Te", 0.4531, 0.6303, 0.1739], ["Mo", 0.6182, 0.1315, 0.0989], ["Te", 0.2864, 0.7985, 0.0247], ["Te", 0.2838, 0.7982, 0.174], ["Mo", 0.7894, 0.4645, 0.0962], ["Te", 0.4518, 0.131, 0.0244], ["Te", 0.452, 0.1321, 0.1732], ["Mo", 0.9519, 0.7974, 0.0975], ["Te", 0.6195, 0.4647, 0.0236], ["Te", 0.6253, 0.4649, 0.1699], ["Mo", 0.9513, 0.2971, 0.0993], ["Te", 0.6142, 0.9617, 0.0256], ["Te", 0.6183, 0.9654, 0.1737], ["O", 0.1704, 0.872, 0.6879], ["Zr", 0.98, 0.0435, 0.5275], ["O", 0.1295, 0.4676, 0.6397], ["N", 0.2623, 0.4499, 0.3329], ["Zr", 0.759, 0.1405, 0.5126], ["O", 0.5148, 0.4584, 0.2787], ["O", 0.974, 0.8126, 0.3657], ["O", 0.2687, 0.3414, 0.6702], ["Zr", 0.2438, 0.5683, 0.726], ["O", 0.8816, 0.8211, 0.8515], ["N", 0.9291, 0.2994, 0.3568], ["O", 0.7533, 0.2824, 0.7329], ["N", 0.7748, 0.6187, 0.4142], ["Zr", 0.4409, 0.4088, 0.5464], ["O", 0.5432, 0.2181, 0.7927], ["O", 0.6379, 0.0758, 0.5812], ["Zr", 0.2829, 0.8471, 0.3737], ["Zr", 0.9972, 0.4641, 0.5908], ["O", 0.6955, 0.4913, 0.8279], ["Zr", 0.1105, 0.2913, 0.6333], ["O", 0.8513, 0.425, 0.639], ["Zr", 0.182, 0.677, 0.4828], ["O", 0.3462, 0.1921, 0.4429], ["O", 0.8272, 0.524, 0.3207], ["Zr", 0.0379, 0.6784, 0.6897], ["Zr", 0.7754, 0.3044, 0.3924], ["O", 0.9443, 0.2481, 0.6828], ["N", 0.4093, 0.5723, 0.7671], ["O", 0.593, 0.9192, 0.4972], ["O", 0.2166, 0.1674, 0.3454], ["N", 0.7285, 0.8595, 0.6937], ["O", 0.4628, 0.85, 0.6209], ["Zr", 0.7521, 0.2298, 0.6378], ["O", 0.1761, 0.8431, 0.8369], ["O", 0.9689, 0.7396, 0.7557], ["Zr", 0.6571, 0.4971, 0.3502], ["O", 0.7163, 0.0577, 0.8044], ["O", 0.3674, 0.9977, 0.6025], ["Zr", 0.791, 0.5193, 0.4774], ["Zr", 0.7024, 0.4808, 0.623], ["O", 0.9937, 0.6649, 0.4877], ["O", 0.4645, 0.7132, 0.3714], ["O", 0.4826, 0.8681, 0.7444], ["Zr", 0.3701, 0.5824, 0.8472], ["Zr", 0.4485, 0.187, 0.6298], ["O", 0.8095, 0.5888, 0.5579], ["Zr", 0.096, 0.9773, 0.6577], ["O", 0.7618, 0.0153, 0.9071], ["Zr", 0.1695, 0.3844, 0.4981], ["O", 0.415, 0.6225, 0.6724], ["Zr", 0.1204, 0.0007, 0.3817], ["N", 0.5284, 0.4826, 0.6182], ["Zr", 0.8947, 0.1256, 0.3917], ["Zr", 0.1722, 0.2579, 0.8079], ["N", 0.9707, 0.1546, 0.783], ["O", 0.5369, 0.5933, 0.8782], ["N", 0.5247, 0.3332, 0.7014], ["O", 0.524, 0.0978, 0.683], ["O", 0.2553, 0.6491, 0.8017], ["N", 0.8809, 0.269, 0.5719], ["Zr", 0.8289, 0.7519, 0.7051], ["N", 0.6832, 0.6885, 0.3176], ["O", 0.9751, 0.9402, 0.7294], ["O", 0.6102, 0.7609, 0.5941], ["O", 0.4649, 0.9413, 0.3566], ["Zr", 0.363, 0.1662, 0.7594], ["O", 0.0189, 0.0964, 0.6492], ["Zr", 0.4465, 0.601, 0.4408], ["N", 0.6131, 0.3214, 0.3845], ["O", 0.247, 0.4082, 0.8612], ["Zr", 0.4356, 0.4494, 0.7032], ["O", 0.4984, 0.9959, 0.8418], ["O", 0.2143, 0.9253, 0.4269], ["O", 0.0484, 0.6541, 0.604], ["O", 0.1018, 0.0397, 0.4676], ["O", 0.7138, 0.1172, 0.4178], ["O", 0.0832, 0.4914, 0.5153], ["Zr", 0.33, 0.8373, 0.8177], ["N", 0.1884, 0.0877, 0.8], ["O", 0.9548, 0.0019, 0.3714], ["Zr", 0.6064, 0.9218, 0.864], ["N", 0.0637, 0.1823, 0.8888], ["O", 0.904, 0.3203, 0.8349], ["O", 0.3268, 0.7093, 0.5428], ["O", 0.6496, 0.768, 0.4382], ["O", 0.259, 0.5543, 0.4481], ["Zr", 0.527, 0.2481, 0.4591], ["Zr", 0.4224, 0.9103, 0.5383], ["O", 0.3583, 0.8198, 0.4494], ["O", 0.7225, 0.2894, 0.4796], ["Zr", 0.8825, 0.1562, 0.854], ["O", 0.6505, 0.6372, 0.7542], ["O", 0.2882, 0.1156, 0.6802], ["O", 0.6412, 0.8046, 0.8168], ["O", 0.895, 0.4765, 0.4231], ["Zr", 0.2552, 0.0353, 0.5036], ["O", 0.6291, 0.2909, 0.6038], ["N", 0.7835, 0.557, 0.6971], ["Zr", 0.1155, 0.4415, 0.3757], ["O", 0.2368, 0.7164, 0.6903], ["Zr", 0.5606, 0.7531, 0.7384], ["O", 0.5189, 0.6191, 0.5184], ["O", 0.1106, 0.9758, 0.5702], ["O", 0.5889, 0.4151, 0.5001], ["Zr", 0.6577, 0.9342, 0.6258], ["Zr", 0.4503, 0.5761, 0.3177], ["O", 0.1243, 0.7303, 0.3149], ["O", 0.0325, 0.5291, 0.7332], ["N", 0.8906, 0.1005, 0.4755], ["O", 0.4239, 0.7706, 0.8755], ["O", 0.7244, 0.0699, 0.6858], ["O", 0.8731, 0.8375, 0.5194], ["N", 0.9469, 0.7918, 0.6394], ["O", 0.1414, 0.3883, 0.7556], ["N", 0.1147, 0.2992, 0.4209], ["Zr", 0.9564, 0.3482, 0.7548], ["Zr", 0.2877, 0.3195, 0.3904], ["Zr", 0.6782, 0.3966, 0.7492], ["Zr", 0.0631, 0.8982, 0.8044], ["O", 0.3396, 0.4031, 0.4719], ["O", 0.2433, 0.9687, 0.3225], ["Zr", 0.3562, 0.906, 0.6778], ["O", 0.7323, 0.9445, 0.3653], ["N", 0.4814, 0.4955, 0.3847], ["O", 0.3633, 0.9819, 0.7581], ["O", 0.369, 0.2147, 0.5581], ["O", 0.4455, 0.0665, 0.4946], ["Zr", 0.6946, 0.8086, 0.5192], ["O", 0.299, 0.459, 0.568], ["Zr", 0.7961, 0.8077, 0.378], ["Zr", 0.4176, 0.6443, 0.5898], ["O", 0.1359, 0.6449, 0.3997], ["O", 0.2159, 0.8483, 0.5265], ["Zr", 0.5752, 0.9088, 0.4055], ["Zr", 0.5828, 0.0862, 0.7632], ["O", 0.352, 0.3247, 0.7723], ["Zr", 0.6839, 0.661, 0.8348], ["Zr", 0.9954, 0.7665, 0.5575], ["O", 0.7956, 0.9814, 0.5675], ["Zr", 0.9594, 0.6397, 0.3716], ["O", 0.1041, 0.2296, 0.5533], ["Zr", 0.8873, 0.0576, 0.7129], ["H", 0.447, 0.375, 0.2696], ["H", 0.7133, 0.7036, 0.2775], ["H", 0.3088, 0.0524, 0.3129], ["H", 0.1226, 0.7858, 0.2871], ["H", 0.1125, 0.2524, 0.9165], ["H", 0.06, 0.1038, 0.9046], ["H", 0.8743, 0.8809, 0.8752], ["H", 0.6634, 0.431, 0.8577]]}, "definitions": "The barrier for holes is the channel's valence edge less the insulator's, and that for electrons is the insulator's conduction edge less the channel's. By our own rule, the glass's valence edge passes over one filled level for every 20 anions, which in oxides usually puts it 0.2 to 0.7 eV under the highest, and with nitrogen can put it further. Its conduction edge passes over up to as many empty levels that are spread over fewer than ten atoms.", "run_times": ["r²SCAN and HSE06 on the channel in our DFT code, 2 runs (3 to 12 atoms): 17 to 235 s each on 16 vCPUs (AMD EPYC, Intel Xeon).", "melt, quench and vibrations of the glass with PET-MAD, 6 runs (101 atoms): 2,112 to 2,162 s each on 4 vCPUs (AMD EPYC).", "r²SCAN relaxation of the glass in our DFT code, 6 runs (101 atoms): 88 to 740 s each on 16 vCPUs (AMD EPYC).", "levels of the glass in our DFT code, once with HSE06 and twice with dielectric-dependent PBE0, 6 runs (101 atoms): 194 to 850 s each on 16 vCPUs (AMD EPYC, Intel Xeon).", "melt and quench of the film with PET-MAD, 16 runs (150 atoms): 984 to 2,582 s each on 4 vCPUs (AMD EPYC, Intel Xeon).", "relaxation of the sheet on the film with PET-MAD and D3, 16 runs (186 atoms): 273 to 672 s each on 4 vCPUs (AMD EPYC, Intel Xeon).", "r²SCAN+rVV10 relaxation of the stack in our DFT code, 16 runs (186 atoms): 106 to 257 s each on 16 vCPUs (AMD EPYC, Intel Xeon)."]}